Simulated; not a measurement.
{"formula": "TaSe2", "space_group": "R3m", "property": "a calculation that gave no result", "of": {"calculation": "the phonons' Boltzmann equation", "settings": {"functional": "r2SCAN", "temperature": 300, "grain": 100}}, "method": {"name": "the phonons' Boltzmann equation, for the crystal as relaxed in r²SCAN+rVV10", "program": "dft"}, "caution": "The crystal's structure or ground state is in some doubt; see the notes after the results.", "structure": {"cell": {"a": 3.469, "c": 38.142}, "sites": [["Ta", "3a", 0, 0, 0], ["Ta", "3a", 0, 0, 0.1662], ["Se", "3a", 0, 0, 0.2903], ["Se", "3a", 0, 0, 0.4561], ["Se", "3a", 0, 0, 0.543], ["Se", "3a", 0, 0, 0.7097]], "relaxed_in": "r²SCAN+rVV10", "starting_structure": "a calculated one from the Materials Project"}, "ground_state": {"method": "r²SCAN+rVV10", "program": "dft", "energy_above_hull_meV_per_atom": 9, "magnetic_order": "ferromagnetic", "kind_of_order_is_decided_in_this_method": false}, "notes_on_the_results": {"notes": ["The conductivity isn't settled, since in 1 of the first 2 pairs of displaced supercells the electrons settled with other magnetic moments than the crystal's at rest. The supercells have other k-points and another smearing than the ground state, which can change a metal's moments too.", "The remaining notes are on the crystal's structure and ground state.", "The crystal lies 9 meV per atom above another structure of this formula, a measured one (COD 2310532) in space group P6_3/mmc.", "The magnetic order is undecided, since a rougher run with opposed spins, which are slight within the atomic spheres, ended near or below parallel spins and wasn't followed up. DFT often gives a metal weak moments that the real one lacks, so this one's may not be real.", "The ground state leaves out spin–orbit coupling, which is strong on Ta, and can change or remove the moments, and with them the order and any gap."]}, "run_times": {"this_calculation": ["Drawing of randomly displaced supercells: 1 s on 4 vCPUs (Intel Xeon).", "r²SCAN+rVV10 single point, 4 runs (spin-polarised): from 19 s (18 atoms, 32 k-points) to 55 s (30 atoms, 24 k-points) on 16 vCPUs (AMD EPYC), summing to 2.4 min.", "Together these used 39 vCPU-minutes."]}}